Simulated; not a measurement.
{"formula": "LiFeGaF6", "space_group": "P4_2nm", "property": "Bader charges", "method": {"name": "r²SCAN+U (U = 2.5 eV on Fe), with Bader's analysis of the density", "program": "our DFT code", "known_error": "In our tests on over 100 crystals, our DFT code's and VASP's mean charges of an element differed by 0.01 e in the median, and by about 0.3 e at most, in perchlorates, where our DFT code's match a calculation with all the electrons."}, "notes": ["A Bader charge is not an oxidation state: in a salt it's usually smaller, and in an alloy it also counts how the atoms share the space.", "Our own script averages the atoms' charges, and gives any maximum of the density on a bond between two like atoms of a non-metal or metalloid to those atoms.", "The remaining notes are on the crystal's structure and ground state.", "In our tests on five chlorides and bromides, the gap in r²SCAN with a U was up to 1.5 eV too narrow. We have tested no fluoride, whose gap may be several eV too narrow.", "r²SCAN+U can choose the wrong magnetic order, or give one to a crystal that really has none."], "caution": "The crystal's structure or ground state is in some doubt; see the notes after the results.", "values": {"mean_charges_e": {"Li": 0.93, "Fe": 1.62, "Ga": 2.21, "F": -0.79}, "mean_basin_volumes_Å3": {"Li": 3.0, "Fe": 9.6, "Ga": 6.5, "F": 13.3}}, "structure": {"cell": {"a": 4.63, "c": 9.223}, "sites": [["Li", "2a", 0, 0, 0], ["Fe", "2a", 0, 0, 0.3293], ["Ga", "2a", 0, 0, 0.6626], ["F", "4c", 0.1915, 0.1915, 0.8191], ["F", "4c", 0.1954, 0.1954, 0.5103], ["F", "4c", 0.2122, 0.2122, 0.1596]], "relaxed_in": "r²SCAN+U (U = 2.5 eV on Fe)", "starting_structure": "a calculated one from the Alexandria database"}, "ground_state": {"method": "r²SCAN+U", "program": "our DFT code", "energy_above_hull_meV_per_atom": 0, "magnetic_order": "antiferromagnetic", "kind_of_order_is_decided_in_this_method": false}, "notes_on_the_results": {"notes": ["The remaining notes are on the crystal's structure and ground state.", "The magnetic order is undecided, since the lowest states are too close to rank with confidence.", "The gap depends on the order: in r²SCAN+U and on the same k-points, another state, with a net moment of 4.0 μB per formula unit, has a gap that is 0.17 eV narrower."]}, "run_times": {"this_property": ["Our DFT code, r²SCAN+U single point with Bader charges (36 atoms, 96 k-points, spin-polarised): 3.0 min on 16 vCPUs (Intel Xeon)."]}}